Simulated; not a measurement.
{"formula": "Zr4Fe2N", "space_group": "Fd-3m", "property": "dilute substitutional solute", "of": {"solute": "Al"}, "method": {"name": "r²SCAN supercell, relaxed in a fixed cell and corrected for its strain", "program": "dft", "known_error": "In pure non-magnetic metals, plain r²SCAN missed 22 measured heats of solution by 0.13 eV on average and up to 0.5, 32 changes of volume by 0.6 Å³ and up to 3.8, with transition metals' the worst, and 18 bindings with a vacancy by 0.07 eV and up to 0.2, and all three heats at saturation were 0.3 to 0.7 eV too high; no compound was checked; no magnet was checked in this functional."}, "notes": ["One atom of Al took the place of one of Fe or Zr or N in an antiferromagnetic supercell of 56 atoms that repeats every 8.7 Å, and the atoms were relaxed in the fixed cell. Each of nine unlike sites was calculated.", "An element's sites are numbered in the order in which the structure lists them.", "The remaining notes are on the crystal's structure and ground state.", "r²SCAN can give a metal moments that are too large, or that the real one lacks, and can choose the wrong order."], "caution": "The crystal's structure or ground state is in some doubt; see the notes after the results.", "values": {"replaces": "Fe", "heat_of_solution_from_its_element_eV": -1.12, "chemical_potential_of_the_replaced_atom_for_that_heat_from_its_element_eV": -0.3, "heat_of_solution_at_saturation_eV": 0.22, "change_of_volume_Å3_per_solute_atom": 5.1}, "structure": {"origin_choice": 2, "cell": {"a": 12.255}, "sites": [["Zr", "16c", 0, 0, 0], ["Zr", "48f", 0.441, 0.125, 0.125], ["Fe", "32e", 0.2064, 0.2064, 0.2064], ["N", "16d", 0.5, 0.5, 0.5]], "relaxed_in": "r²SCAN", "starting_structure": "a calculated one from the Materials Project"}, "ground_state": {"method": "r²SCAN", "program": "dft", "energy_above_hull_meV_per_atom": 55, "magnetic_order": "antiferromagnetic"}, "notes_on_the_results": {"notes": ["Its heat of solution on Fe is −1.12 eV, counted from fcc Al (space group Fm-3m), so dissolving it gives off heat. By these energies the host lies above a mixture of other phases, and so can't grow in equilibrium. The conditions that those would set stand in for its growth, with a chemical potential, counted from the element at 0 K, of −0.30 eV for Fe. The heat would be −1.09 eV on Fe, −1.01 eV on Zr1, −0.90 eV on Zr1, 1.07 eV on Zr2, 1.27 eV on Zr2, 1.30 eV on Zr2, 2.58 eV on N and 2.61 eV on N. At saturation the heat on Fe is 0.22 eV, with chemical potentials, counted from the elements at 0 K, of −1.33 eV for Al and −0.30 eV for Fe, in equilibrium with solid ZrFe₂ from the Materials Project, solid Zr₄N from Alexandria, solid Zr₂N from the Materials Project and solid Zr₃AlN from the Materials Project. That heat depends on how stable solid Zr₄N really is, for which only a predicted structure was used. The higher the heat at saturation, the less dissolves. The host lies 55 meV per atom above its competing phases of other formulas, and is taken as level with them for the chemical potentials, which is a convention: setting them by the host and some of those phases could move a heat by many times that much.", "With the Al on Fe, relaxing moves the nearest atoms: 6 Zr by 0.09 Å outwards on average; 3 Fe by 0.03 Å inwards. The Al ends 0.03 Å off the site, and as nearest neighbours has 9 Zr at 2.76 to 3.21 Å and 3 Fe at 2.78 Å. By the cell's stress and the host's bulk modulus, each atom of Al would swell the crystal by 5.1 Å³, or 31% of a mean atom's volume. The Al itself has next to no moment. The cell has a net moment of 0.13 μB.", "On Fe the Al would change the volume by +5.7 Å³, and has 3 Fe at 2.76 to 2.79 Å and 9 Zr at 2.78 to 3.24 Å. On Zr1 it would change the volume by −7.5 Å³, and has 6 Fe at 2.56 Å and 2 Zr at 3.13 Å. On Zr1 it would change the volume by −7.2 Å³, and has 6 Fe at 2.56 Å. On Zr2 it would change the volume by −5.0 Å³, and has 2 N at 2.37 Å and 2 Fe at 2.79 Å. On N it would change the volume by +22.2 Å³, ends 0.92 Å off the site, and has 5 Zr at 2.52 to 2.91 Å.", "No site between the atoms was calculated. Each cell was relaxed again after the Al had been pushed 0.3 Å off its place, so that no symmetry could hold it. That lowered the cell's energy by 0.17 eV for the lone Al on N and 0.16 eV for the lone Al on N, and the results above are for those forms. A lower form may still have been missed. Zero-point motion and the entropy of vibrations are left out.", "The remaining notes are on the crystal's structure and ground state.", "In its magnetic order, a distortion strains the crystal by up to 0.3% and shifts atoms by up to 0.03 Å, which is averaged out in the structure that is given."]}, "run_times": {"this_property": ["Choice of a supercell: 2 s on 16 vCPUs (AMD EPYC).", "r²SCAN single point, 16 runs (56 atoms, 150 k-points, spin-polarised): 3.2 to 8.3 min each on 16 vCPUs, summing to 88 min.", "r²SCAN relaxation in a fixed cell, 29 runs (56 atoms, 24 k-points, spin-polarised): from 90 s (5 steps) to 6.0 min (6 steps) on 16 vCPUs, summing to 85 min.", "Together these used 46 vCPU-hours.", "Its runs, timed or not, include those on the perfect crystal, but not any shared ones behind its elements' energies and its competing phases."]}}